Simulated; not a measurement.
{"formula": "NbVNi2", "space_group": "P4/mmm", "property": "magnetic ground state among collinear orders", "method": {"name": "r²SCAN", "program": "dft", "known_error": "On metals of V to Ni other than oxides and halides in our tests, it told rightly whether a magnet has a net moment or is an antiferromagnet in 82 of 96, made strong magnets' net moments 14% too large on average, and gave moments to 13 of 22 that have no magnetic order. Its competing phases and elements may have used any of our builds. Put on one zero, their energies agreed within 0.13 meV per atom in nine of ten, but about one magnetic run in fifty ended in another state."}, "structure": {"cell": {"a": 3.68, "c": 3.788}, "sites": [["Nb", "1a", 0, 0, 0], ["V", "1c", 0.5, 0.5, 0], ["Ni", "2e", 0, 0.5, 0.5]], "relaxed_in": "r²SCAN", "starting_structure": "a calculated one from the Alexandria database"}, "values": {"magnetic_order": "none", "kind_of_order_is_decided_in_this_method": true, "net_moment_μB_per_formula_unit": 0.0}, "ground_state": {"method": "r²SCAN", "program": "dft", "energy_above_hull_meV_per_atom": 89}, "notes_on_the_results": {"notes": ["Weak moments appear on a coarse mesh of k-points, but not on the finest."]}}